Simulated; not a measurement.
{"formula": "Pu2SeF4", "space_group": "R-3m", "property": "Bader charges", "method": {"name": "r²SCAN+U (U = 1 eV on Pu), with Bader's analysis of the density", "program": "our DFT code", "known_error": "In our tests on over 100 crystals, our DFT code's and VASP's mean charges of an element differed by 0.01 e in the median, and by about 0.3 e at most, in perchlorates, where our DFT code's match a calculation with all the electrons."}, "notes": ["A Bader charge is not an oxidation state: in a salt it's usually smaller, and in an alloy it also counts how the atoms share the space.", "Our own script averages the atoms' charges, and gives any maximum of the density on a bond between two like atoms of a non-metal or metalloid to those atoms.", "The values leave out spin–orbit coupling.", "The remaining notes are on the crystal's structure and ground state.", "With spin–orbit coupling a gap in r²SCAN+U is usually too narrow, so it needn't be nearer the real one than the gap without.", "r²SCAN+U can choose the wrong magnetic order, or give one to a crystal that really has none."], "caution": "The crystal's structure or ground state is in some doubt; see the notes after the results.", "values": {"mean_charges_e": {"Pu": 2.22, "Se": -1.25, "F": -0.8}, "mean_basin_volumes_Å3": {"Pu": 17.9, "Se": 30.5, "F": 11.4}}, "structure": {"cell": {"a": 4.124, "c": 22.785}, "sites": [["Pu", "6c", 0, 0, 0.2432], ["Se", "3a", 0, 0, 0], ["F", "6c", 0, 0, 0.1392], ["F", "6c", 0, 0, 0.4324]], "relaxed_in": "r²SCAN+U (U = 1 eV on Pu)", "starting_structure": "a calculated one from the Alexandria database"}, "ground_state": {"method": "r²SCAN+U", "program": "our DFT code", "energy_above_hull_meV_per_atom": 0, "magnetic_order": "antiferromagnetic"}, "notes_on_the_results": {"notes": ["The remaining notes are on the crystal's structure and ground state.", "The ground state's moments on plutonium are the spins alone, without the orbital moments that spin–orbit coupling brings. The real moments on plutonium, and their order, may be quite different, or they may vanish."]}, "run_times": {"this_property": ["Our DFT code, r²SCAN+U single point with Bader charges (14 atoms, 196 k-points, spin-polarised): 1.8 min on 4 vCPUs (Intel Xeon)."]}}